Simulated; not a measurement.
{"formula": "La4PtAsS2", "space_group": "P2/m", "property": "electric field gradients and quadrupole couplings", "method": {"name": "r²SCAN+rVV10", "program": "dft", "known_error": "In our tests on 74 crystals, 83 quadrupole couplings of various elements lay typically 10% from the measured ones, and within 25% four times in five, though small ones can be far off."}, "notes": ["The gradients are for atoms at rest. Vzz is the tensor's principal value of largest size. A coupling is the size of eQVzz/h, for the isotope's tabulated quadrupole moment Q (Stone, IAEA, INDC(NDS)-0833, 2021). A site's number counts its element's sites in the structure's order.", "Spin–orbit coupling is left out, which can move the gradients at and beside Pt. In our tests it moved some heavy elements' by next to nothing, and Bi's in Bi₂Se₃ by over half."], "values": {"sites": {"La1": {"Vzz_1e21_V_per_m2": 2.65, "asymmetry": 0.08, "isotope": "139La", "quadrupole_coupling_size_MHz": 13.2, "highest_NQR_line_MHz": 2.82}, "La2": {"Vzz_1e21_V_per_m2": -4.19, "asymmetry": 0.67, "isotope": "139La", "quadrupole_coupling_size_MHz": 20.9, "highest_NQR_line_MHz": 4.26}, "Pt": {"Vzz_1e21_V_per_m2": null}, "As": {"Vzz_1e21_V_per_m2": 1.42, "asymmetry": 0.75, "Vzz_axis": "at 52° to its shortest bond (to La)", "isotope": "75As", "quadrupole_coupling_size_MHz": 10.7, "highest_NQR_line_MHz": 5.82}, "S1": {"Vzz_1e21_V_per_m2": -0.96, "asymmetry": 0.75, "isotope": "33S", "quadrupole_coupling_size_MHz": 1.61, "highest_NQR_line_MHz": 0.877}, "S2": {"Vzz_1e21_V_per_m2": -0.89, "asymmetry": 0.18, "isotope": "33S", "quadrupole_coupling_size_MHz": 1.49, "highest_NQR_line_MHz": 0.749}}}, "structure": {"cell": {"a": 7.37, "b": 4.204, "c": 7.384, "beta": 109.36}, "sites": [["La", "2m", 0.2556, 0, 0.7506], ["La", "2n", 0.2482, 0.5, 0.2456], ["Pt", "1a", 0, 0, 0], ["As", "1f", 0, 0.5, 0.5], ["S", "1e", 0.5, 0.5, 0], ["S", "1g", 0.5, 0, 0.5]], "relaxed_in": "r²SCAN+rVV10", "starting_structure": "a calculated one from the Alexandria database"}, "ground_state": {"method": "r²SCAN+rVV10", "program": "dft", "energy_above_hull_meV_per_atom": 81, "magnetic_order": "none"}, "notes_on_the_results": {"notes": ["In 10²¹ V/m², Vzz comes out as −15.1 (asymmetry 0.11) at Pt. That isn't given as a value, since it's what is left of large parts that cancel, on which our codes have disagreed.", "By Löwdin's projections, As's p orbital along the axis of Vzz holds 1.31 electrons, and the two across it 1.32 each on average. These counts move charge from anions to cations, so they compare only between sites with like neighbours, and to about 0.03 electron. In our tests an imbalance of under 0.2 electron followed the gradient poorly.", "At La1, La2, S1 and S2, a coarser mesh of k-points may change the gradient by up to a quarter, or by 0.04 × 10²¹ V/m² where it is small."]}, "run_times": {"this_property": ["r²SCAN+rVV10 single point with electric field gradients, 2 runs (8 atoms): 21 s (864 k-points) and 36 s (1,760 k-points) on 16 vCPUs (AMD EPYC).", "r²SCAN+rVV10 single point (8 atoms, 384 k-points): 19 s on 16 vCPUs (AMD EPYC).", "Together these used 20 vCPU-minutes."]}}